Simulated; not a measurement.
{"title": "Electromigration barriers: the Pd vacancy on PdSi(011)", "crystal": {"formula": "PdSi", "structure": "MnP type", "space group": "Pnma (62)", "r²SCAN conventional cell's edges in Å, and its angles": [5.583, 3.45, 6.13, 90.0, 90.0, 90.0]}, "face": "An ideal cut, bare and relaxed, with no search for a reconstruction or segregation. It has Si outermost. Of this plane's 4 ideal cuts it's the lowest in r²SCAN, at the exact composition. Of the 5 densest lattice planes that were compared, this has the lowest r²SCAN surface energy, as the mean of a cut's two sides. Those cuts are all between whole layers. A face with only part of its top layer wasn't among them, and can be lower.", "method": "Plane-wave PAW DFT, in a periodic slab of 208 atoms, 8.8 Å thick, with its lowest layers held, about 15 Å of vacuum and a dipole correction, at the perfect crystal's lattice at 0 K, with no spin–orbit coupling or zero-point energy. The learned potential PET-MAD proposed the starting structures, and gives none of the values. Structures and vibrations are r²SCAN's, without spin, with 0.25 eV of Gaussian smearing and k-points about 0.17 Å⁻¹ apart. Energies are single points on an interpolated mesh that is twice as fine, extrapolated from 0.15 eV of smearing to none, each with a search for lower electronic and magnetic states at 0.28 Å⁻¹. PBEsol and RPBE take those structures, scaled to their own volumes of the crystal. The smooth cutoff's middle is 390 eV in r²SCAN and 360 eV in the others. In our usual cell, of 104 sites, the defect came too near its own image, so the whole search was repeated in this wider one. The runs below include every cell's, and our tests of size began from the usual cells. The chemical potentials come from a bulk cell of 96 sites. The vibrations of form 2, form 3, the saddle of hop 17, the saddle of hop 19 and the saddle of hop 20 were run separately, in 303 minutes on an H100, and aren't among its listed runs.", "lab_check": "This method missed its lab check. The main method differed from 11 measured barriers of a metal's own adatom, on faces of Al, Cu, Ir, Rh and W, by 22% on average (9 too high), and gave no value for 1 more. Our limit for passing is 20%. Vacancies, formation energies and compounds' faces are unchecked.", "our_tests": "In r²SCAN, on pure metals, larger slabs moved 47 defects' easiest barriers on average by 5% of their mean size (0.29 eV at most, and 8 by over 10%), their formation energies by 10% (0.22 eV, and 22), and 39 activation energies by 4% (0.28 eV, and 7). Denser k-points moved barriers and activation energies by under 1% on average, and δD's prefactor by up to twofold. Compounds' faces weren't tested so. A search can miss a lower form or route. ", "about": "As this defect travels it carries 1 Pd atom the other way. A migration barrier is the highest saddle of the lowest route found on which the defect advances without end, over the lowest form that has the same atoms, which needn't lie on that route. How much it carries depends on its number too, so the activation energy adds its formation energy, with atoms taken from or given to the bulk. That is an effective energy at 300 °C, with the chemical potentials that the bulk's single defects set at the exact composition. δD is its number per area in equilibrium, with its vibrations' entropy, times its diffusion coefficient and an atom's volume, on a terrace with no steps or thermal expansion. Neither δD nor the activation energy is given where it forms for under 0.15 eV in this slab, since a face with so cheap a defect wouldn't stay as it was cut. Rates are from classical harmonic transition-state theory, with the forms in equilibrium with each other, and are poor for barriers under about 0.15 eV. All methods use r²SCAN's vibrations of all the free atoms, in which any mode under 0.5 THz counts as that, but for a saddle's unstable one. Diffusion is that of a walk on the listed hops. A hop with no prefactor of its own takes that of r²SCAN's limiting one, and a form with no vibrations of its own takes the entropy of r²SCAN's lowest. The walk's count of parallel paths can be threefold off. The temperatures stand for a working chip, an accelerated test and the hottest step in making its wiring, at zero pressure. The current's force isn't calculated here. Lengths are in Å, volumes in Å³, charges in e and moments in μB. Bader charges are rough, and are left out where the program found their basins unstable. In r²SCAN the Pd vacancy on (011) rests at 0 K as Si vacancy and Si on Pd's site, which is 0.22 eV lower, and its barrier counts from there.", "search": {"about": "The potential tried hops of near atoms of either element into an empty site, and of two in a chain where one alone fell back. The defect had to stay within about 5 Å across, with at most three further misplaced atoms or empty sites, and no deeper than 1.6 Å. It sought no saddle over 7 eV. r²SCAN screened the likely hops by single points, and refined the lowest routes by climbing-image elastic bands.", "on the potential": {"forms": 76, "elastic bands": 415}, "in r²SCAN": {"single points": 59, "relaxations": 22, "elastic bands": 30}}, "effective formation energy of its lowest form, eV": {"r²SCAN": 0.24, "PBEsol": 0.42, "RPBE": 0.25, "spread": "0.18 eV, or 59% of their mean size"}, "supercell": [[11.1664, -14.0693, 0.0], [11.1664, 14.0693, 0.0], [0.0, 0.0, 24.0]], "top layers of the clean face, in r²SCAN": {"Si": {"mean Bader charge": 0.48}, "Pd": {"mean Bader charge": -0.61}}, "forms, with energies over each method's lowest": [{"form": 1, "energy, eV": {"r²SCAN": 0.0, "PBEsol": 0.0, "RPBE": 0.0}, "in r²SCAN": {"parts": [{"part": "Si vacancy", "site's depth under the top": 0.0, "neighbours": {"Si": "1 at 2.09, 1 at 2.46", "Pd": "1 at 2.43, 1 at 2.50, 1 at 2.58"}, "neighbours in the perfect cell": {"Pd": "2 at 2.45, 2 at 2.50", "Si": "1 at 2.56"}, "neighbours' mean Bader charges": {"Si": 0.38, "Pd": -0.62}}, {"part": "Si on Pd's site", "site's depth under the top": 0.8, "neighbours": {"Si": "1 at 2.41, 1 at 2.43, 1 at 2.59, 1 at 2.66", "Pd": "1 at 2.59, 1 at 2.64"}, "Bader charge": 0.14}], "the parts' distances from each other, from an antisite's lattice site": [2.44], "structure": {"elements, in order": "Si48Pd32Si64Pd63", "positions": [[12.1487, -9.4024, 6.5], [1.8093, 1.1495, 6.5], [15.7673, -7.7843, 7.5688], [3.7739, 2.7677, 7.5688], [12.1487, -7.7104, 9.5066], [12.9757, -11.2278, 9.5066], [6.5655, -2.3678, 6.5], [7.3925, -5.8851, 6.5], [10.1841, -0.7496, 7.5688], [9.3571, -4.267, 7.5688], [6.5655, -0.6758, 9.5066], [7.3925, -4.1931, 9.5066], [6.5655, 4.6669, 6.5], [7.3925, 1.1495, 6.5], [10.1841, 6.285, 7.5688], [9.3571, 2.7677, 7.5688], [6.5655, 6.3589, 9.5066], [7.3925, 2.8415, 9.5066], [17.7319, -2.3678, 6.5], [7.3925, 8.1842, 6.5], [21.3505, -0.7496, 7.5688], [9.3571, 9.8023, 7.5688], [17.7319, -0.6758, 9.5066], [18.5589, -4.1931, 9.5066], [12.1487, -2.3678, 6.5], [12.9757, -5.8851, 6.5], [15.7673, -0.7496, 7.5688], [14.9403, -4.267, 7.5688], [12.1487, -0.6758, 9.5066], [12.9757, -4.1931, 9.5066], [12.1487, 4.6669, 6.5], [12.9757, 1.1495, 6.5], [15.7673, 6.285, 7.5688], [14.9403, 2.7677, 7.5688], [12.1487, 6.3589, 9.5066], [12.9757, 2.8415, 9.5066], [12.1487, 11.7015, 6.5], [12.9757, 8.1842, 6.5], [4.6009, -0.7496, 7.5688], [3.7739, -4.267, 7.5688], [0.9823, -0.6758, 9.5066], [12.9757, 9.8762, 9.5066], [17.7319, 4.6669, 6.5], [18.5589, 1.1495, 6.5], [10.1841, -7.7843, 7.5688], [9.3571, -11.3016, 7.5688], [6.5655, -7.7104, 9.5066], [18.5589, 2.8415, 9.5066], [13.9415, -9.1912, 8.3606], [11.1829, -12.7086, 8.3606], [11.1499, -9.8208, 8.7149], [2.8081, 0.7311, 8.7149], [8.3583, -2.1566, 8.3606], [5.5997, -5.6739, 8.3606], [5.5667, -2.7862, 8.7149], [8.3913, -6.3035, 8.7149], [8.3583, 4.8781, 8.3606], [5.5997, 1.3607, 8.3606], [5.5667, 4.2485, 8.7149], [8.3913, 0.7311, 8.7149], [19.5247, -2.1566, 8.3606], [16.7661, -5.6739, 8.3606], [16.7331, -2.7862, 8.7149], [8.3913, 7.7658, 8.7149], [13.9415, -2.1566, 8.3606], [11.1829, -5.6739, 8.3606], [11.1499, -2.7862, 8.7149], [13.9745, -6.3035, 8.7149], [13.9415, 4.8781, 8.3606], [11.1829, 1.3607, 8.3606], [11.1499, 4.2485, 8.7149], [13.9745, 0.7311, 8.7149], [2.7751, -2.1566, 8.3606], [11.1829, 8.3954, 8.3606], [11.1499, 11.2831, 8.7149], [13.9745, 7.7658, 8.7149], [8.3583, -9.1912, 8.3606], [16.7661, 1.3607, 8.3606], [16.7331, 4.2485, 8.7149], [19.5577, 0.7311, 8.7149], [4.6024, 0.819, 10.582], [3.7838, 4.3525, 10.5785], [0.9998, 0.8672, 12.4868], [12.9682, -9.6853, 12.4853], [4.61, 2.3273, 13.6361], [14.9523, -8.2409, 13.685], [12.2145, -11.8507, 15.4002], [12.9905, -8.2608, 15.3335], [10.1826, -6.2197, 10.5834], [9.3615, -2.6965, 10.5797], [6.5828, -6.1515, 12.476], [7.3807, -2.6206, 12.4696], [10.1771, -4.7435, 13.6571], [9.3667, -1.2131, 13.6491], [6.5362, -4.7324, 15.3032], [7.416, -1.2162, 15.3128], [10.1867, 0.8313, 10.5783], [9.3624, 4.3549, 10.5831], [6.59, 0.8818, 12.4551], [7.3815, 4.4103, 12.4833], [10.1721, 2.3215, 13.6644], [9.3777, 5.8557, 13.6735], [6.5255, 2.2957, 15.3153], [7.4417, 5.8466, 15.3361], [10.186, 7.8627, 10.5832], [9.3551, 11.3797, 10.5835], [6.5833, 7.9284, 12.4824], [18.517, -2.6463, 12.4748], [10.1754, 9.413, 13.6688], [20.5184, -1.1899, 13.653], [17.6988, -4.7093, 15.3434], [18.5794, -1.1816, 15.3306], [15.7614, -6.2158, 10.5831], [14.9349, -2.696, 10.5805], [12.1622, -6.1576, 12.4782], [12.9577, -2.6339, 12.474], [15.7554, -4.7227, 13.6702], [14.9283, -1.217, 13.6497], [12.1014, -4.7412, 15.3376], [12.9976, -1.2127, 15.3265], [15.7526, 0.83, 10.5779], [14.9398, 4.3467, 10.5805], [12.1554, 0.8907, 12.4775], [12.9605, 4.408, 12.4812], [15.745, 2.3084, 13.6662], [14.952, 5.8199, 13.6705], [12.1018, 2.3108, 15.3405], [13.0041, 5.8328, 15.3266], [15.7633, 7.8624, 10.5846], [3.7709, -2.6836, 10.5956], [12.1702, 7.9315, 12.4878], [12.9654, 11.4626, 12.5056], [4.5984, -4.7456, 13.6683], [3.722, -1.2083, 13.7421], [12.1546, 9.4672, 15.2518], [0.3098, 0.0454, 14.6636], [21.3456, 0.8216, 10.5801], [9.3681, -9.739, 10.5907], [17.7067, 0.8911, 12.452], [18.5515, 4.3956, 12.4725], [10.2408, -11.9241, 13.792], [9.3789, -8.2926, 13.6679], [17.6893, 2.2958, 15.3601], [7.4478, -8.2878, 15.3146], [13.9273, -7.6392, 11.388], [11.1926, -11.1779, 11.4141], [11.1359, -8.2754, 11.7062], [2.8311, 2.3073, 11.6445], [2.7513, 0.9231, 14.1944], [11.2365, -9.7325, 14.2881], [13.9758, -10.3509, 14.5616], [8.3569, -0.5925, 11.3595], [5.6117, -4.1157, 11.379], [5.5534, -1.2232, 11.6868], [8.4085, -4.7422, 11.697], [8.3193, -6.1673, 14.2826], [5.6568, -2.6191, 14.2623], [5.6024, -6.866, 14.5435], [8.3763, -3.3415, 14.5254], [8.3491, 6.4466, 11.3836], [5.6209, 2.923, 11.3646], [5.5539, 5.8155, 11.707], [8.4154, 2.3035, 11.6967], [8.3059, 0.8938, 14.2772], [5.6586, 4.421, 14.3111], [5.5891, 0.185, 14.5047], [8.3729, 3.7176, 14.5447], [19.5023, -0.5971, 11.3871], [16.7739, -4.1187, 11.3692], [16.7043, -1.2289, 11.687], [8.4131, 9.337, 11.7033], [8.3206, 7.9571, 14.2973], [16.7995, -2.6146, 14.2941], [16.7615, -6.8359, 14.5432], [19.526, -3.3041, 14.5451], [13.9141, -0.5966, 11.3652], [11.1966, -4.1228, 11.3709], [11.132, -1.2248, 11.695], [13.989, -4.7451, 11.6981], [13.8845, -6.1427, 14.2903], [11.2268, -2.6292, 14.2868], [11.1645, -6.8776, 14.5323], [13.94, -3.3343, 14.5424], [13.9315, 6.4389, 11.3781], [11.1933, 2.9278, 11.3758], [11.1367, 5.8252, 11.711], [13.9802, 2.298, 11.6977], [13.877, 0.8921, 14.29], [11.2303, 4.4389, 14.3033], [11.1602, 0.1887, 14.5379], [13.9443, 3.7026, 14.5458], [2.7627, -0.5943, 11.3981], [11.2, 9.9553, 11.3759], [11.1186, 12.8283, 11.6605], [13.9881, 9.3312, 11.6962], [13.8932, 7.9184, 14.3194], [11.2378, 11.5597, 14.2903], [11.1754, 7.2851, 14.5643], [2.8466, -3.3348, 14.4694], [8.3461, -7.639, 11.3695], [16.7722, 2.9269, 11.3737], [16.7188, 5.8108, 11.7017], [19.5633, 2.2889, 11.6762], [19.4155, 0.8782, 14.227], [16.8219, 4.3947, 14.2778], [16.7126, 0.1937, 14.5238], [8.3809, -10.4134, 14.5205]]}}}, {"form": 2, "energy, eV": {"r²SCAN": 0.11, "PBEsol": 0.2, "RPBE": 0.09}, "in r²SCAN": {"parts": [{"part": "Si vacancy", "site's depth under the top": 0.0}, {"part": "Si vacancy", "site's depth under the top": 0.0}, {"part": "Si on Pd's site", "site's depth under the top": 1.0}, {"part": "Si adatom", "height over the top": 0.59, "straight beneath": "Si, 2.5 down", "neighbours": {"Si": "1 at 2.36, 1 at 2.49", "Pd": "1 at 2.48, 1 at 2.59, 1 at 2.94, 1 at 2.98"}}], "the parts' distances from each other, from an antisite's lattice site": [3.63, 2.5, 4.22, 2.51, 3.32, 4.9], "its vibrations' entropy over form 1's, in k": 0.3, "its share of these defects at 300 °C": 0.12}}, {"form": 3, "energy, eV": {"r²SCAN": 0.14, "PBEsol": 0.24, "RPBE": 0.12}, "in r²SCAN": {"parts": [{"part": "Si vacancy", "site's depth under the top": 0.0}, {"part": "Pd vacancy", "site's depth under the top": 0.8}, {"part": "Si adatom", "height over the top": 0.57, "straight beneath": "Si, 2.4 down", "neighbours": {"Si": "1 at 2.34, 1 at 2.46", "Pd": "1 at 2.46, 1 at 2.58, 1 at 2.99"}}], "the parts' distances from each other": [2.44, 4.65, 2.74], "its vibrations' entropy over form 1's, in k": -1.2, "its share of these defects at 300 °C": 0.01}}, {"form": 4, "energy, eV": {"r²SCAN": 0.21, "PBEsol": 0.29, "RPBE": 0.18}, "in r²SCAN": {"parts": [{"part": "Si vacancy", "site's depth under the top": 0.0}, {"part": "Pd vacancy", "site's depth under the top": 0.8}, {"part": "Si adatom", "height over the top": 0.64, "straight beneath": "Si, 2.5 down", "neighbours": {"Si": "1 at 2.34, 1 at 2.52", "Pd": "1 at 2.44, 1 at 2.68, 1 at 2.86, 1 at 2.91"}}], "the parts' distances from each other": [2.44, 4.67, 5.22]}}, {"form": 5, "energy, eV": {"r²SCAN": 0.22, "PBEsol": 0.18, "RPBE": 0.21}, "in r²SCAN": {"parts": [{"part": "Pd vacancy", "site's depth under the top": 0.8}]}}, {"form": 6, "energy, eV": {"r²SCAN": 0.27, "PBEsol": 0.29, "RPBE": 0.29}, "in r²SCAN": {"parts": [{"part": "Si vacancy", "site's depth under the top": 0.0}, {"part": "Si on Pd's site", "site's depth under the top": 1.0}], "the parts' distances from each other, from an antisite's lattice site": [2.5], "other atoms far off any site, with that distance": [["Pd", 1.38], ["Si", 1.2]]}}, {"form": 7, "energy, eV": {"r²SCAN": 0.3, "PBEsol": 0.31, "RPBE": 0.26}, "in r²SCAN": {"parts": [{"part": "Si vacancy", "site's depth under the top": 0.0}, {"part": "Si on Pd's site", "site's depth under the top": 1.0}], "the parts' distances from each other, from an antisite's lattice site": [2.5], "other atoms far off any site, with that distance": [["Si", 1.16]]}}, {"form": 8, "energy, eV": {"r²SCAN": 0.37, "PBEsol": 0.51, "RPBE": 0.34}, "in r²SCAN": {"parts": [{"part": "Si vacancy", "site's depth under the top": 0.0}, {"part": "Pd vacancy", "site's depth under the top": 1.0}, {"part": "Si adatom", "height over the top": 0.57, "straight beneath": "Si, 2.4 down", "neighbours": {"Si": "1 at 2.32, 1 at 2.44", "Pd": "1 at 2.46, 1 at 2.76, 1 at 2.94"}}], "the parts' distances from each other": [2.5, 3.49, 2.72]}}, {"form": 9, "energy, eV": {"r²SCAN": 0.37, "PBEsol": 0.34, "RPBE": 0.31}, "in r²SCAN": {"parts": [{"part": "Si vacancy", "site's depth under the top": 0.0}, {"part": "Si on Pd's site", "site's depth under the top": 1.0}], "the parts' distances from each other, from an antisite's lattice site": [2.5]}}, {"form": 10, "energy, eV": {"r²SCAN": 0.37, "PBEsol": 0.37, "RPBE": 0.32}, "in r²SCAN": {"parts": [{"part": "Si vacancy", "site's depth under the top": 0.0}, {"part": "Si on Pd's site", "site's depth under the top": 0.8}], "the parts' distances from each other, from an antisite's lattice site": [2.44], "other atoms far off any site, with that distance": [["Pd", 1.6], ["Si", 1.05], ["Si", 0.96]]}}, {"form": 11, "energy, eV": {"r²SCAN": 0.45, "PBEsol": 0.42, "RPBE": 0.42}, "in r²SCAN": {"parts": [{"part": "Pd vacancy", "site's depth under the top": 1.0}]}}, {"form": 12, "energy, eV": {"r²SCAN": 0.48, "PBEsol": 0.46, "RPBE": 0.45}, "in r²SCAN": {"parts": [{"part": "Si vacancy", "site's depth under the top": 0.0}, {"part": "Si on Pd's site", "site's depth under the top": 0.8}], "the parts' distances from each other, from an antisite's lattice site": [2.44], "other atoms far off any site, with that distance": [["Pd", 1.43], ["Si", 0.89]]}}, {"form": 13, "energy, eV": {"r²SCAN": 0.5, "PBEsol": 0.49, "RPBE": 0.42}, "in r²SCAN": {"parts": [{"part": "Pd vacancy", "site's depth under the top": 1.0}], "other atoms far off any site, with that distance": [["Pd", 1.53], ["Si", 1.22], ["Si", 1.06]]}}, {"form": 14, "energy, eV": {"r²SCAN": 0.56, "PBEsol": 0.58, "RPBE": 0.47}, "in r²SCAN": {"parts": [{"part": "Si vacancy", "site's depth under the top": 0.0}, {"part": "Si on Pd's site", "site's depth under the top": 0.8}, {"part": "Si on Pd's site", "site's depth under the top": 1.0}, {"part": "Pd on Si's site", "site's depth under the top": 0.0}], "the parts' distances from each other, from an antisite's lattice site": [2.44, 2.51, 3.63, 2.82, 2.45, 2.5], "other atoms far off any site, with that distance": [["Si", 0.89], ["Pd", 0.88]]}}, {"form": 15, "energy, eV": {"r²SCAN": 0.58, "PBEsol": 0.58, "RPBE": 0.52}, "in r²SCAN": {"parts": [{"part": "Si vacancy", "site's depth under the top": 0.0}, {"part": "Si on Pd's site", "site's depth under the top": 1.0}, {"part": "Si on Pd's site", "site's depth under the top": 0.8}, {"part": "Pd on Si's site", "site's depth under the top": 0.0}], "the parts' distances from each other, from an antisite's lattice site": [2.5, 2.45, 3.63, 2.82, 2.51, 2.44], "other atoms far off any site, with that distance": [["Pd", 1.33], ["Si", 0.81], ["Si", 0.6]]}}, {"form": 16, "energy, eV": {"r²SCAN": 0.59, "PBEsol": 0.65, "RPBE": 0.54}, "in r²SCAN": {"parts": [{"part": "Si vacancy", "site's depth under the top": 0.0}, {"part": "Si vacancy", "site's depth under the top": 0.0}, {"part": "Si on Pd's site", "site's depth under the top": 1.0}, {"part": "Si adatom", "height over the top": 0.33, "straight beneath": "Si, 8.1 down", "neighbours": {"Si": "1 at 2.41, 1 at 2.45", "Pd": "1 at 2.57, 1 at 2.65"}}], "the parts' distances from each other, from an antisite's lattice site": [3.63, 2.5, 3.79, 2.51, 3.13, 4.51], "other atoms far off any site, with that distance": [["Pd", 1.3], ["Si", 0.71]]}}, {"form": 17, "energy, eV": {"r²SCAN": 0.7, "PBEsol": 0.65, "RPBE": 0.6}, "in r²SCAN": {"parts": [{"part": "Pd vacancy", "site's depth under the top": 0.8}, {"part": "Si on Pd's site", "site's depth under the top": 1.0}, {"part": "Pd on Si's site", "site's depth under the top": 0.0}], "the parts' distances from each other, from an antisite's lattice site": [2.82, 2.45, 2.5], "other atoms far off any site, with that distance": [["Si", 1.22], ["Pd", 0.92], ["Si", 0.74]]}}, {"form": 18, "energy, eV": {"r²SCAN": 0.75, "PBEsol": 0.91, "RPBE": 0.68}, "in r²SCAN": {"parts": [{"part": "Si vacancy", "site's depth under the top": 0.0}, {"part": "Pd vacancy", "site's depth under the top": 0.8}, {"part": "Si adatom", "height over the top": 1.03, "straight beneath": "Si, 9.9 down", "neighbours": {"Si": "1 at 2.27", "Pd": "1 at 2.39, 1 at 2.67"}}], "the parts' distances from each other": [2.44, 2.07, 3.6]}}, {"form": 19, "energy, eV": {"r²SCAN": 0.83, "PBEsol": 0.78, "RPBE": 0.75}, "in r²SCAN": {"parts": [{"part": "Pd vacancy", "site's depth under the top": 1.0}, {"part": "Si on Pd's site", "site's depth under the top": 0.8}, {"part": "Pd on Si's site", "site's depth under the top": 0.0}], "the parts' distances from each other, from an antisite's lattice site": [2.82, 2.51, 2.44], "other atoms far off any site, with that distance": [["Pd", 1.38], ["Si", 0.95], ["Si", 0.77]]}}], "hops, with energies likewise": [{"hop": 1, "from form": 5, "to form": 1, "moves": ["Si goes 1.89 Å, from Si's site to Pd's site"], "saddle, eV": {"r²SCAN": 0.24, "PBEsol": 0.19, "RPBE": 0.24}}, {"hop": 2, "from form": 9, "to form": 7, "moves": ["Si goes 1.23 Å, from Pd's site to off the sites"], "saddle, eV": {"r²SCAN": 0.43, "PBEsol": 0.39, "RPBE": 0.36}}, {"hop": 3, "from form": 13, "to form": 10, "moves": ["Pd goes 0.71 Å", "Si goes 0.51 Å"], "saddle, eV": {"r²SCAN": 0.5, "PBEsol": 0.48, "RPBE": 0.42}}, {"hop": 4, "from form": 6, "to form": 7, "moves": ["Pd goes 1.54 Å, from off the sites to Pd's site"], "saddle, eV": {"r²SCAN": 0.54, "PBEsol": 0.57, "RPBE": 0.49}}, {"hop": 5, "from form": 14, "to form": 2, "moves": ["Pd goes 1.64 Å, from off the sites to Pd's site", "Si goes 1.52 Å"], "saddle, eV": {"r²SCAN": 0.6, "PBEsol": 0.66, "RPBE": 0.48}}, {"hop": 6, "from form": 11, "to form": 9, "moves": ["Si goes 2.0 Å, from Si's site to Pd's site"], "saddle, eV": {"r²SCAN": 0.65, "PBEsol": 0.58, "RPBE": 0.61}}, {"hop": 7, "from form": 8, "to form": 7, "moves": ["Si goes 1.84 Å"], "saddle, eV": {"r²SCAN": 0.6, "PBEsol": 0.63, "RPBE": 0.55}}, {"hop": 8, "from form": 15, "to form": 16, "moves": ["Si goes 1.45 Å, from Pd's site to off the sites"], "saddle, eV": {"r²SCAN": 0.64, "PBEsol": 0.6, "RPBE": 0.56}}, {"hop": 9, "from form": 12, "to form": 1, "moves": ["Pd goes 1.69 Å, from off the sites to Pd's site", "Si goes 1.07 Å, from off the sites to Pd's site"], "saddle, eV": {"r²SCAN": 0.78, "PBEsol": 0.77, "RPBE": 0.68}}, {"hop": 10, "from form": 18, "to form": 4, "moves": ["Si goes 2.92 Å"], "saddle, eV": {"r²SCAN": 0.77, "PBEsol": 0.94, "RPBE": 0.69}}, {"hop": 11, "from form": 2, "to form": 16, "moves": ["Pd goes 1.8 Å, from Pd's site to off the sites"], "saddle, eV": {"r²SCAN": 0.73, "PBEsol": 0.8, "RPBE": 0.67}}, {"hop": 12, "from form": 9, "to form": 13, "moves": ["Pd goes 1.61 Å, from Pd's site to off the sites", "Si goes 1.07 Å, from Si's site to off the sites"], "saddle, eV": {"r²SCAN": 0.85, "PBEsol": 0.74, "RPBE": 0.71}}, {"hop": 13, "from form": 6, "to form": 4, "moves": ["Si goes 2.07 Å", "Pd goes 1.84 Å, from off the sites to Pd's site"], "saddle, eV": {"r²SCAN": 0.88, "PBEsol": 0.97, "RPBE": 0.81}}, {"hop": 14, "from form": 17, "to form": 9, "moves": ["Pd goes 1.7 Å, from off the sites to Pd's site", "Si goes 1.28 Å, from off the sites to Pd's site"], "saddle, eV": {"r²SCAN": 0.94, "PBEsol": 0.98, "RPBE": 0.81}}, {"hop": 15, "from form": 5, "to form": 10, "moves": ["Pd goes 1.67 Å, from Pd's site to off the sites", "Si goes 1.35 Å, from Si's site to off the sites", "Si goes 1.06 Å, from Si's site to off the sites"], "saddle, eV": {"r²SCAN": 0.99, "PBEsol": 0.95, "RPBE": 0.86}, "r²SCAN Vineyard prefactor from form 1, THz": 16.0}, {"hop": 16, "from form": 8, "to form": 12, "moves": ["Si goes 2.11 Å", "Pd goes 1.72 Å, from Pd's site to off the sites"], "saddle, eV": {"r²SCAN": 0.96, "PBEsol": 1.07, "RPBE": 0.9}, "r²SCAN Vineyard prefactor from form 1, THz": 3.3}, {"hop": 17, "from form": 14, "to form": 17, "moves": ["Si goes 2.18 Å, from off the sites to Si's site"], "saddle, eV": {"r²SCAN": 0.99, "PBEsol": 0.98, "RPBE": 0.9}, "r²SCAN Vineyard prefactor from form 1, THz": 3.7}, {"hop": 18, "from form": 11, "to form": 10, "moves": ["Pd goes 1.87 Å, from Pd's site to off the sites", "Si goes 1.54 Å, from Si's site to off the sites"], "saddle, eV": {"r²SCAN": 1.05, "PBEsol": 0.99, "RPBE": 0.92}}, {"hop": 19, "from form": 18, "to form": 5, "moves": ["Si goes 2.2 Å, from off the sites to Si's site"], "saddle, eV": {"r²SCAN": 1.12, "PBEsol": 1.13, "RPBE": 1.04}, "r²SCAN Vineyard prefactor from form 1, THz": 2.5}, {"hop": 20, "from form": 15, "to form": 19, "moves": ["Si goes 2.08 Å, from Pd's site to Si's site", "Pd swings aside and back"], "saddle, eV": {"r²SCAN": 1.13, "PBEsol": 1.1, "RPBE": 0.95}, "r²SCAN Vineyard prefactor from form 1, THz": 24.0}, {"hop": 21, "from form": 1, "to form": 19, "moves": ["Pd goes 1.95 Å, from Pd's site to off the sites", "Si goes 1.07 Å, from Pd's site to off the sites"], "saddle, eV": {"r²SCAN": 1.18, "PBEsol": 1.14, "RPBE": 0.99}, "r²SCAN Vineyard prefactor from form 1, THz": 110.0}], "directions": {"along [100]": {"the hops in one period of r²SCAN's route, each in some orientation and sense": [21, 20, 8, 11, 5, 17, 14, 12, 3, 15, 1], "limiting hop": {"r²SCAN": 21, "PBEsol": 21, "RPBE": 21}, "migration barrier, eV": {"r²SCAN": 1.18, "PBEsol": 1.14, "RPBE": 0.99, "spread": "0.18 eV, or 16% of their mean size"}, "each method's limiting saddle over the plain Pd vacancy on (011), eV": {"r²SCAN": 0.96, "PBEsol": 0.96, "RPBE": 0.79}, "activation energy, with its formation, eV": {"r²SCAN": 1.42, "PBEsol": 1.56, "RPBE": 1.25, "spread": "0.32 eV, or 22% of their mean size"}, "rates": {"r²SCAN unstable mode, i THz": 1.9, "r²SCAN Vineyard prefactor from form 1, in the fixed cell, THz": 110.0, "log10 of the passages over one such saddle each way, per second, over the number of defects in the lowest form": {"100 °C": {"r²SCAN": -1.8, "PBEsol": -1.4, "RPBE": 0.6, "spread": 2.4}, "300 °C": {"r²SCAN": 3.7, "PBEsol": 4.0, "RPBE": 5.3, "spread": 1.6}, "400 °C": {"r²SCAN": 5.2, "PBEsol": 5.5, "RPBE": 6.6, "spread": 1.4}}}, "log10 of the defect's own diffusion coefficient at 300 °C, in cm²/s": {"r²SCAN": -11.4, "PBEsol": -11.2, "RPBE": -10.2}, "log10 of δD, in cm³/s": {"100 °C": {"r²SCAN": -27.6, "PBEsol": -29.6, "RPBE": -25.6, "spread": 4.0}, "300 °C": {"r²SCAN": -21.1, "PBEsol": -22.5, "RPBE": -20.0, "spread": 2.5}, "400 °C": {"r²SCAN": -19.4, "PBEsol": -20.6, "RPBE": -18.5, "spread": 2.1}}, "limiting saddle, in r²SCAN": {"moving atoms": [{"element": "Pd", "off the straight line": 0.42, "neighbours": {"Si": "1 at 2.38, 3 at 2.42"}, "Bader charge": -0.62}, {"element": "Si", "off the straight line": 0.18, "neighbours": {"Pd": "1 at 2.41, 1 at 2.58, 1 at 2.81", "Si": "1 at 2.45, 1 at 2.50, 1 at 2.58, 1 at 2.91"}, "Bader charge": 0.28}], "structure": {"elements, in order": "Si48Pd32Si64Pd63", "positions": [[12.1487, -9.4024, 6.5], [1.8093, 1.1495, 6.5], [15.7673, -7.7843, 7.5688], [3.7739, 2.7677, 7.5688], [12.1487, -7.7104, 9.5066], [12.9757, -11.2278, 9.5066], [6.5655, -2.3678, 6.5], [7.3925, -5.8851, 6.5], [10.1841, -0.7496, 7.5688], [9.3571, -4.267, 7.5688], [6.5655, -0.6758, 9.5066], [7.3925, -4.1931, 9.5066], [6.5655, 4.6669, 6.5], [7.3925, 1.1495, 6.5], [10.1841, 6.285, 7.5688], [9.3571, 2.7677, 7.5688], [6.5655, 6.3589, 9.5066], [7.3925, 2.8415, 9.5066], [17.7319, -2.3678, 6.5], [7.3925, 8.1842, 6.5], [21.3505, -0.7496, 7.5688], [9.3571, 9.8023, 7.5688], [17.7319, -0.6758, 9.5066], [18.5589, -4.1931, 9.5066], [12.1487, -2.3678, 6.5], [12.9757, -5.8851, 6.5], [15.7673, -0.7496, 7.5688], [14.9403, -4.267, 7.5688], [12.1487, -0.6758, 9.5066], [12.9757, -4.1931, 9.5066], [12.1487, 4.6669, 6.5], [12.9757, 1.1495, 6.5], [15.7673, 6.285, 7.5688], [14.9403, 2.7677, 7.5688], [12.1487, 6.3589, 9.5066], [12.9757, 2.8415, 9.5066], [12.1487, 11.7015, 6.5], [12.9757, 8.1842, 6.5], [4.6009, -0.7496, 7.5688], [3.7739, -4.267, 7.5688], [0.9823, -0.6758, 9.5066], [12.9757, 9.8762, 9.5066], [17.7319, 4.6669, 6.5], [18.5589, 1.1495, 6.5], [10.1841, -7.7843, 7.5688], [9.3571, -11.3016, 7.5688], [6.5655, -7.7104, 9.5066], [18.5589, 2.8415, 9.5066], [13.9415, -9.1912, 8.3606], [11.1829, -12.7086, 8.3606], [11.1499, -9.8208, 8.7149], [2.8081, 0.7311, 8.7149], [8.3583, -2.1566, 8.3606], [5.5997, -5.6739, 8.3606], [5.5667, -2.7862, 8.7149], [8.3913, -6.3035, 8.7149], [8.3583, 4.8781, 8.3606], [5.5997, 1.3607, 8.3606], [5.5667, 4.2485, 8.7149], [8.3913, 0.7311, 8.7149], [19.5247, -2.1566, 8.3606], [16.7661, -5.6739, 8.3606], [16.7331, -2.7862, 8.7149], [8.3913, 7.7658, 8.7149], [13.9415, -2.1566, 8.3606], [11.1829, -5.6739, 8.3606], [11.1499, -2.7862, 8.7149], [13.9745, -6.3035, 8.7149], [13.9415, 4.8781, 8.3606], [11.1829, 1.3607, 8.3606], [11.1499, 4.2485, 8.7149], [13.9745, 0.7311, 8.7149], [2.7751, -2.1566, 8.3606], [11.1829, 8.3954, 8.3606], [11.1499, 11.2831, 8.7149], [13.9745, 7.7658, 8.7149], [8.3583, -9.1912, 8.3606], [16.7661, 1.3607, 8.3606], [16.7331, 4.2485, 8.7149], [19.5577, 0.7311, 8.7149], [4.5859, 0.8306, 10.5927], [3.7751, 4.3376, 10.5774], [0.9888, 0.8655, 12.5589], [12.9711, -9.6766, 12.48], [4.5295, 2.2384, 13.638], [14.9439, -8.2537, 13.6707], [12.1688, -11.9215, 15.2093], [13.0154, -8.2692, 15.3097], [10.1845, -6.2187, 10.5815], [9.3646, -2.6899, 10.5817], [6.5837, -6.1441, 12.479], [7.401, -2.6215, 12.4661], [10.1883, -4.7376, 13.6565], [9.3789, -1.204, 13.6524], [6.5456, -4.7188, 15.3171], [7.4563, -1.2115, 15.328], [10.188, 0.8365, 10.5813], [9.3603, 4.355, 10.5859], [6.5782, 0.8885, 12.4593], [7.3769, 4.4102, 12.4812], [10.18, 2.3299, 13.6686], [9.3798, 5.86, 13.6809], [6.5055, 2.2968, 15.2923], [7.4236, 5.8313, 15.3161], [10.1832, 7.8655, 10.585], [9.3562, 11.363, 10.567], [6.5807, 7.9297, 12.4809], [18.4985, -2.6474, 12.4805], [10.1813, 9.4236, 13.692], [20.4795, -1.2524, 13.5349], [17.6835, -4.7248, 15.3456], [18.5748, -1.223, 15.3727], [15.7621, -6.2184, 10.5807], [14.9369, -2.689, 10.5808], [12.167, -6.1553, 12.4813], [12.959, -2.6326, 12.4704], [15.7562, -4.7266, 13.6614], [14.9452, -1.1969, 13.6657], [12.1148, -4.7323, 15.3424], [13.0097, -1.2052, 15.3295], [15.7589, 0.8327, 10.5812], [14.9447, 4.347, 10.5793], [12.1644, 0.8972, 12.4788], [12.9609, 4.4152, 12.4836], [15.7606, 2.3168, 13.6719], [14.9481, 5.8418, 13.6688], [12.1112, 2.3239, 15.3451], [13.01, 5.8496, 15.3335], [15.7598, 7.8696, 10.5843], [3.7665, -2.6845, 10.592], [12.1739, 7.9332, 12.4864], [12.9509, 11.4635, 12.5162], [4.5999, -4.7182, 13.6744], [3.8298, -1.2008, 13.641], [12.1762, 9.4992, 15.2548], [-0.4153, 0.1647, 15.01], [21.3532, 0.8137, 10.5874], [9.3645, -9.7343, 10.5851], [17.7387, 0.8849, 12.4716], [18.5384, 4.4039, 12.472], [10.204, -11.7771, 13.6557], [9.3749, -8.2651, 13.6725], [17.7009, 2.2986, 15.3532], [7.4364, -8.2642, 15.325], [13.9266, -7.6393, 11.3725], [11.1965, -11.172, 11.3738], [11.1357, -8.2716, 11.7055], [2.8296, 2.2908, 11.718], [1.9489, 0.0091, 14.563], [11.2371, -9.6864, 14.3048], [13.9618, -10.4169, 14.5252], [8.356, -0.5866, 11.3673], [5.6146, -4.1134, 11.3796], [5.5576, -1.2247, 11.6835], [8.4125, -4.7427, 11.6936], [8.3209, -6.151, 14.2864], [5.6971, -2.6151, 14.2631], [5.5959, -6.8449, 14.545], [8.3973, -3.3335, 14.5318], [8.3477, 6.4495, 11.3882], [5.6216, 2.9259, 11.3656], [5.5491, 5.8147, 11.7065], [8.414, 2.3054, 11.7], [8.3167, 0.8971, 14.2851], [5.6365, 4.3839, 14.2807], [5.5857, 0.1827, 14.503], [8.3672, 3.7138, 14.54], [19.4893, -0.6065, 11.323], [16.7727, -4.1196, 11.3571], [16.7036, -1.2208, 11.7005], [8.4116, 9.3445, 11.7136], [8.3176, 7.9578, 14.296], [16.7898, -2.6158, 14.3093], [16.7542, -6.8523, 14.5338], [19.5131, -3.3081, 14.5534], [13.9249, -0.5902, 11.3768], [11.1975, -4.1211, 11.3708], [11.1367, -1.2188, 11.6999], [13.9906, -4.7428, 11.6981], [13.8905, -6.1381, 14.2947], [11.2374, -2.6221, 14.2889], [11.1741, -6.8647, 14.5435], [13.9479, -3.3251, 14.5358], [13.9288, 6.4401, 11.3701], [11.1974, 2.9323, 11.3797], [11.1342, 5.8285, 11.7141], [13.9894, 2.3054, 11.7008], [13.8908, 0.906, 14.2934], [11.234, 4.4495, 14.3096], [11.1724, 0.2005, 14.5411], [13.9509, 3.7188, 14.5461], [2.7567, -0.5908, 11.405], [11.197, 9.9569, 11.379], [11.113, 12.8399, 11.6702], [13.991, 9.339, 11.7049], [13.8971, 7.9525, 14.3291], [11.2277, 11.5603, 14.285], [11.1818, 7.299, 14.5647], [2.8692, -3.2675, 14.4884], [8.3484, -7.6384, 11.375], [16.7802, 2.9255, 11.3755], [16.7149, 5.8211, 11.7025], [19.5701, 2.2819, 11.7034], [19.5363, 0.8599, 14.3179], [16.8156, 4.4134, 14.2871], [16.7665, 0.1935, 14.5358], [8.3686, -10.3924, 14.5185]]}}}, "across [100]": {"the hops in one period of r²SCAN's route, each in some orientation and sense": [15, 3, 12, 2, 7, 16, 9, 1, 15, 3, 12, 2, 7, 16, 9, 1], "limiting hop": {"r²SCAN": 15, "PBEsol": 16, "RPBE": 16}, "migration barrier, eV": {"r²SCAN": 0.99, "PBEsol": 1.07, "RPBE": 0.9, "spread": "0.17 eV, or 17% of their mean size"}, "each method's limiting saddle over the plain Pd vacancy on (011), eV": {"r²SCAN": 0.77, "PBEsol": 0.89, "RPBE": 0.69}, "activation energy, with its formation, eV": {"r²SCAN": 1.23, "PBEsol": 1.49, "RPBE": 1.15, "spread": "0.34 eV, or 26% of their mean size"}, "rates": {"r²SCAN unstable mode, i THz": 2.4, "r²SCAN Vineyard prefactor from form 1, in the fixed cell, THz": 16.0, "prefactor in a method with another limiting hop or lowest form, from r²SCAN's vibrations of those, as used, THz": {"PBEsol": 3.3, "RPBE": 3.3}, "log10 of the passages over one such saddle each way, per second, over the number of defects in the lowest form": {"100 °C": {"r²SCAN": -0.2, "PBEsol": -2.0, "RPBE": 0.4, "spread": 2.4}, "300 °C": {"r²SCAN": 4.5, "PBEsol": 3.1, "RPBE": 4.6, "spread": 1.5}, "400 °C": {"r²SCAN": 5.8, "PBEsol": 4.5, "RPBE": 5.8, "spread": 1.3}}}, "log10 of the defect's own diffusion coefficient at 300 °C, in cm²/s": {"r²SCAN": -11.1, "PBEsol": -11.8, "RPBE": -10.4}, "log10 of δD, in cm³/s": {"100 °C": {"r²SCAN": -26.5, "PBEsol": -30.2, "RPBE": -25.7, "spread": 4.5}, "300 °C": {"r²SCAN": -20.8, "PBEsol": -23.1, "RPBE": -20.2, "spread": 2.9}, "400 °C": {"r²SCAN": -19.2, "PBEsol": -21.2, "RPBE": -18.7, "spread": 2.5}}, "limiting saddle, in r²SCAN": {"moving atoms": [{"element": "Pd", "off the straight line": 0.17, "neighbours": {"Si": "1 at 2.38, 1 at 2.39, 2 at 2.48", "Pd": "1 at 2.87"}, "Bader charge": -0.59}, {"element": "Si", "off the straight line": 0.04, "neighbours": {"Pd": "1 at 2.36, 1 at 2.39, 1 at 2.53", "Si": "1 at 2.57"}, "Bader charge": 0.58}, {"element": "Si", "off the straight line": 0.12, "neighbours": {"Pd": "1 at 2.37, 1 at 2.40, 1 at 2.48, 1 at 2.78", "Si": "1 at 2.70"}, "Bader charge": 0.54}], "structure": {"elements, in order": "Si48Pd32Si64Pd63", "positions": [[12.1487, -9.4024, 6.5], [1.8093, 1.1495, 6.5], [15.7673, -7.7843, 7.5688], [3.7739, 2.7677, 7.5688], [12.1487, -7.7104, 9.5066], [12.9757, -11.2278, 9.5066], [6.5655, -2.3678, 6.5], [7.3925, -5.8851, 6.5], [10.1841, -0.7496, 7.5688], [9.3571, -4.267, 7.5688], [6.5655, -0.6758, 9.5066], [7.3925, -4.1931, 9.5066], [6.5655, 4.6669, 6.5], [7.3925, 1.1495, 6.5], [10.1841, 6.285, 7.5688], [9.3571, 2.7677, 7.5688], [6.5655, 6.3589, 9.5066], [7.3925, 2.8415, 9.5066], [17.7319, -2.3678, 6.5], [7.3925, 8.1842, 6.5], [21.3505, -0.7496, 7.5688], [9.3571, 9.8023, 7.5688], [17.7319, -0.6758, 9.5066], [18.5589, -4.1931, 9.5066], [12.1487, -2.3678, 6.5], [12.9757, -5.8851, 6.5], [15.7673, -0.7496, 7.5688], [14.9403, -4.267, 7.5688], [12.1487, -0.6758, 9.5066], [12.9757, -4.1931, 9.5066], [12.1487, 4.6669, 6.5], [12.9757, 1.1495, 6.5], [15.7673, 6.285, 7.5688], [14.9403, 2.7677, 7.5688], [12.1487, 6.3589, 9.5066], [12.9757, 2.8415, 9.5066], [12.1487, 11.7015, 6.5], [12.9757, 8.1842, 6.5], [4.6009, -0.7496, 7.5688], [3.7739, -4.267, 7.5688], [0.9823, -0.6758, 9.5066], [12.9757, 9.8762, 9.5066], [17.7319, 4.6669, 6.5], [18.5589, 1.1495, 6.5], [10.1841, -7.7843, 7.5688], [9.3571, -11.3016, 7.5688], [6.5655, -7.7104, 9.5066], [18.5589, 2.8415, 9.5066], [13.9415, -9.1912, 8.3606], [11.1829, -12.7086, 8.3606], [11.1499, -9.8208, 8.7149], [2.8081, 0.7311, 8.7149], [8.3583, -2.1566, 8.3606], [5.5997, -5.6739, 8.3606], [5.5667, -2.7862, 8.7149], [8.3913, -6.3035, 8.7149], [8.3583, 4.8781, 8.3606], [5.5997, 1.3607, 8.3606], [5.5667, 4.2485, 8.7149], [8.3913, 0.7311, 8.7149], [19.5247, -2.1566, 8.3606], [16.7661, -5.6739, 8.3606], [16.7331, -2.7862, 8.7149], [8.3913, 7.7658, 8.7149], [13.9415, -2.1566, 8.3606], [11.1829, -5.6739, 8.3606], [11.1499, -2.7862, 8.7149], [13.9745, -6.3035, 8.7149], [13.9415, 4.8781, 8.3606], [11.1829, 1.3607, 8.3606], [11.1499, 4.2485, 8.7149], [13.9745, 0.7311, 8.7149], [2.7751, -2.1566, 8.3606], [11.1829, 8.3954, 8.3606], [11.1499, 11.2831, 8.7149], [13.9745, 7.7658, 8.7149], [8.3583, -9.1912, 8.3606], [16.7661, 1.3607, 8.3606], [16.7331, 4.2485, 8.7149], [19.5577, 0.7311, 8.7149], [4.5946, 0.8217, 10.5836], [3.7762, 4.3429, 10.5822], [0.9475, 0.9529, 12.6058], [12.9401, -9.684, 12.4725], [4.5942, 2.3046, 13.6444], [14.9495, -8.2745, 13.684], [11.8742, -12.1494, 15.0859], [12.9763, -8.3195, 15.2713], [10.1794, -6.2109, 10.5832], [9.3599, -2.7008, 10.5787], [6.5807, -6.152, 12.483], [7.38, -2.6327, 12.4824], [10.171, -4.7359, 13.666], [9.3641, -1.2198, 13.6592], [6.5329, -4.746, 15.3327], [7.4271, -1.2124, 15.336], [10.183, 0.8228, 10.5808], [9.3592, 4.3487, 10.5791], [6.5874, 0.8857, 12.4667], [7.3767, 4.4015, 12.4791], [10.1709, 2.3031, 13.6553], [9.3675, 5.8239, 13.6642], [6.5257, 2.2969, 15.3293], [7.4283, 5.8226, 15.3358], [10.1815, 7.8752, 10.5874], [9.3684, 11.3977, 10.5902], [6.5868, 7.9224, 12.4772], [18.5788, -2.5985, 12.5016], [10.1683, 9.3532, 13.6753], [20.6494, -1.0719, 13.7182], [17.7316, -4.6981, 15.3138], [18.6615, -1.0341, 15.2782], [15.7674, -6.2072, 10.5894], [14.9421, -2.7081, 10.5816], [12.1637, -6.1538, 12.4808], [12.9605, -2.6366, 12.4819], [15.7623, -4.7229, 13.6816], [14.9245, -1.2567, 13.6246], [12.1099, -4.7432, 15.3372], [13.0168, -1.2066, 15.3194], [15.7594, 0.8227, 10.5817], [14.9417, 4.3435, 10.5863], [12.155, 0.8859, 12.4616], [12.963, 4.3949, 12.4702], [15.7916, 2.2822, 13.7239], [14.9766, 5.7919, 13.6806], [12.1166, 2.2918, 15.3289], [13.0212, 5.8012, 15.3221], [15.7652, 7.8565, 10.5842], [3.7723, -2.683, 10.5873], [12.1575, 7.9314, 12.4752], [12.9639, 11.4531, 12.4586], [4.5953, -4.7437, 13.6657], [3.801, -1.2374, 13.6534], [12.1137, 9.3307, 15.3063], [1.7165, -1.1333, 15.1585], [21.3386, 0.8104, 10.5886], [9.3418, -9.7302, 10.5683], [17.703, 0.8643, 12.4046], [18.5348, 4.3976, 12.4914], [10.1777, -11.7576, 13.4911], [9.3703, -8.256, 13.6589], [18.0056, 2.0266, 15.2454], [7.4376, -8.3038, 15.3149], [13.9305, -7.6386, 11.3933], [11.1935, -11.1443, 11.2607], [11.1343, -8.2634, 11.6938], [2.8133, 2.288, 11.6878], [2.7225, 0.8378, 14.2486], [11.2003, -9.6795, 14.2903], [13.9087, -10.4224, 14.5107], [8.3483, -0.6031, 11.3671], [5.6117, -4.1184, 11.3788], [5.5535, -1.2277, 11.7023], [8.4082, -4.7452, 11.7034], [8.3109, -6.1565, 14.3013], [5.6528, -2.6391, 14.3039], [5.6, -6.8715, 14.5459], [8.3693, -3.3383, 14.5449], [8.3481, 6.4416, 11.3771], [5.6105, 2.9201, 11.3677], [5.552, 5.8105, 11.7044], [8.4091, 2.2944, 11.6934], [8.3095, 0.8895, 14.2859], [5.646, 4.4039, 14.302], [5.5894, 0.1821, 14.5255], [8.3701, 3.7017, 14.5399], [19.506, -0.5906, 11.377], [16.7876, -4.1161, 11.3952], [16.7074, -1.2569, 11.6847], [8.4148, 9.3466, 11.7128], [8.3135, 7.9423, 14.3002], [16.8391, -2.6238, 14.3051], [16.7617, -6.8439, 14.5409], [19.566, -3.261, 14.5582], [13.9102, -0.6076, 11.3465], [11.1986, -4.1215, 11.3776], [11.1262, -1.2319, 11.6947], [13.9942, -4.7473, 11.7079], [13.8952, -6.1677, 14.3033], [11.2324, -2.6342, 14.2983], [11.1681, -6.8556, 14.5407], [13.9485, -3.3509, 14.5553], [13.9304, 6.4355, 11.3865], [11.1876, 2.9231, 11.3689], [11.1366, 5.8173, 11.6988], [13.9837, 2.2875, 11.683], [13.8757, 0.8746, 14.2614], [11.2387, 4.3999, 14.2789], [11.1664, 0.1787, 14.5234], [13.9578, 3.6801, 14.5327], [2.7562, -0.5948, 11.3789], [11.199, 9.9834, 11.3818], [11.132, 12.9143, 11.7742], [13.991, 9.3281, 11.6947], [13.9007, 7.9066, 14.2821], [11.2514, 11.4739, 14.2718], [11.1749, 7.2101, 14.5363], [2.7867, -3.3392, 14.516], [8.3461, -7.6429, 11.3811], [16.7768, 2.9279, 11.3836], [16.7169, 5.8081, 11.705], [19.5558, 2.2845, 11.7311], [20.1935, 0.8916, 15.008], [16.8373, 4.3629, 14.3045], [16.7245, 0.1581, 14.4545], [8.4081, -10.4245, 14.5122]]}}}}, "in a cell of 104 sites, which isn't used": {"effective formation energy, eV": {"r²SCAN": 0.26, "PBEsol": 0.44, "RPBE": 0.27}, "migration barrier, eV": {"along [100]": {"r²SCAN": 1.16, "PBEsol": 1.13, "RPBE": 0.98}, "across [100]": {"r²SCAN": 0.97, "PBEsol": 1.06, "RPBE": 0.89}}}, "for reference, copper's vacancy on (111), calculated alike": {"migration barrier, eV": {"r²SCAN": 0.74, "PBEsol": 0.75, "RPBE": 0.63}, "activation energy, with its formation, eV": {"r²SCAN": 1.61, "PBEsol": 1.68, "RPBE": 1.35}}, "doubts": ["Some of these results are doubtful; see the notes after them."], "notes_on_the_results": {"doubts": ["The potential's search left paths untried or unsettled that might be lower.", "In r²SCAN the Si adatom on (011) forms for under 0.15 eV, so in equilibrium this face wouldn't stay as it was cut."]}, "run_times": ["r²SCAN relaxation of the crystal, and its stresses in each functional, in the DFT code (8 atoms): 150 s on 16 vCPUs (AMD EPYC).", "r²SCAN relaxation of the clean face in the DFT code (26 atoms): 40 s on 16 vCPUs (AMD EPYC).", "r²SCAN relaxation, 52 runs (103 to 208 atoms): 9 to 26 s each on one H100.", "r²SCAN single point, with a search for lower electronic states, in the DFT code, 50 runs (103 to 208 atoms): 25 to 49 s each on one H100.", "PBEsol single point, with a search for lower electronic states, in the DFT code (104 atoms): 277 s on 16 vCPUs (Intel Xeon 6975P-C).", "RPBE single point, with a search for lower electronic states, in the DFT code (104 atoms): 451 s on 16 vCPUs (AMD EPYC 9755).", "r²SCAN vibrations in the DFT code (104 atoms): 1,915 s on 16 vCPUs (AMD EPYC).", "search for forms and paths on a learned potential, 2 runs (103 to 207 atoms): 1,814 to 10,407 s each on 16 vCPUs (AMD EPYC, Intel Xeon).", "r²SCAN single points on proposed structures in the DFT code, 11 runs (103 to 207 atoms): 14 to 24 s each on one H100.", "r²SCAN climbing-image elastic band in the DFT code, 61 runs (103 to 207 atoms): 21 to 109 s each on one H100.", "r²SCAN climbing-image elastic band in the DFT code, 6 runs (103 atoms): 306 to 959 s each on 16 vCPUs (AMD EPYC, AMD EPYC 9R45, Intel Xeon, Intel Xeon 6975P-C).", "PBEsol single point, with a search for lower electronic states, in the DFT code, 56 runs (103 to 208 atoms): 16 to 58 s each on one H100.", "RPBE single point, with a search for lower electronic states, in the DFT code, 56 runs (103 to 208 atoms): 16 to 32 s each on one H100.", "r²SCAN vibrations, for some of the atoms, in the DFT code, 28 runs (103 to 207 atoms): 120 to 496 s each on one H100.", "RPBE single point, with a search for lower electronic states, in the DFT code, in which at least one calculation stopped for want of memory, 39 runs (207 to 208 atoms): 326 to 1,549 s each on 16 vCPUs (AMD EPYC, AMD EPYC 9R45, Intel Xeon).", "r²SCAN vibrations in the DFT code, in which at least one calculation stopped for want of memory: 212 s on 16 vCPUs (AMD EPYC).", "r²SCAN vibrations in the DFT code (208 atoms): 251 s on one H100.", "r²SCAN single points on proposed structures in the DFT code, 10 runs (207 atoms): 544 to 2,287 s each on 16 vCPUs (AMD EPYC, Intel Xeon).", "r²SCAN single point, with a search for lower electronic states, in the DFT code, in which at least one calculation stopped for want of memory, 38 runs (207 atoms): 697 to 2,458 s each on 16 vCPUs (AMD EPYC, Intel Xeon).", "PBEsol single point, with a search for lower electronic states, in the DFT code, in which at least one calculation stopped for want of memory, 37 runs (207 atoms): 348 to 1,404 s each on 16 vCPUs (AMD EPYC, Intel Xeon).", "PBEsol single point, with a search for lower electronic states, in the DFT code, 29 runs (207 atoms): 210 to 950 s each on 32 vCPUs (AMD EPYC, AMD EPYC 9755, Intel Xeon).", "r²SCAN single point, with a search for lower electronic states, in the DFT code, 36 runs (207 atoms): 463 to 1,469 s each on 32 vCPUs (AMD EPYC, AMD EPYC 9755, Intel Xeon).", "RPBE single point, with a search for lower electronic states, in the DFT code, 29 runs (207 atoms): 229 to 1,065 s each on 32 vCPUs (AMD EPYC, AMD EPYC 9755, Intel Xeon).", "r²SCAN vibrations, for some of the atoms, in the DFT code, in which at least one calculation stopped for want of memory, 32 runs: 278 to 1,016 s each on 16 vCPUs (AMD EPYC, AMD EPYC 9755, Intel Xeon).", "r²SCAN vibrations, for some of the atoms, in the DFT code, 20 runs (207 atoms): 6,382 to 20,820 s each on 32 vCPUs (AMD EPYC, Intel Xeon).", "search for forms and paths on a learned potential (207 atoms): 4,817 s on 32 vCPUs (AMD EPYC)."]}